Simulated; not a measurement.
{"formula": "Mg2InBi2", "space_group": "P2_1/m", "property": "orbital make-up of the electronic states", "method": {"name": "r²SCAN+rVV10, with Löwdin's projections of the states", "program": "our DFT code", "known_error": "In our tests on 61 crystals, our DFT code and VASP agreed within 0.05 eV on a centre and 1 point on a share nine times in ten, but another choice of orbitals often changes a share by 10 to 60% of itself, and typically moves a centre by 0.1 eV, or by 0.3 for an early metal's d and 0.7 for a metal's p."}, "notes": ["Our DFT code projects the states on free atoms' orbitals, made orthogonal by Löwdin's method, and our own script averages over energy, so counts and shares are approximate.", "A shell's centre is the mean energy of the middle 80% of its filled states, over all its element's atoms, and its marks are the means around their 10% and 90% points. Its count includes its share of the bonds, so a formally empty shell has one too.", "Energies are from the Fermi level, and states are counted down to −17 eV. A shell may have gaps between its marks, so its centre is a mean and needn't be a level. Weight in a distant band can pull a mark far out, and the centre too.", "Densities of states are of both spins, and are converged to about 5%, except beside narrow peaks and in dips. Those at the Fermi level are averaged over about 0.1 eV, so beside a steep edge they take in its tail.", "The rest of the states lies in shells that aren't named, such as most elements' outer s, or in no orbital, as between the atoms. Most metals' empty p shells aren't projected on, so their neighbours' counts and shares take in part of that weight.", "These states are calculated without spin–orbit coupling, which would split Bi 6p and In 5p."], "structure": {"cell": {"a": 8.018, "b": 4.484, "c": 8.349, "beta": 112.85}, "sites": [["Mg", "2e", 0.0399, 0.25, 0.2462], ["Mg", "2e", 0.6174, 0.25, 0.1254], ["In", "2e", 0.5199, 0.25, 0.6765], ["Bi", "2e", 0.2166, 0.25, 0.9926], ["Bi", "2e", 0.7931, 0.25, 0.5042]], "relaxed_in": "r²SCAN+rVV10", "starting_structure": "a calculated one from the Alexandria database"}, "values": {"filled_shells": {"In 5s": {"electrons_per_atom": 1.5, "centre_eV": -4.6, "lower_mark_eV": -7.0, "upper_mark_eV": -0.8}, "In 5p": {"electrons_per_atom": 1.8, "centre_eV": null, "lower_mark_eV": null, "upper_mark_eV": -0.7}, "Bi 6s": {"electrons_per_atom": 1.8, "centre_eV": -10.8, "lower_mark_eV": -11.5, "upper_mark_eV": -7.0}, "Bi 6p": {"electrons_per_atom": 4.1, "centre_eV": -2.31, "lower_mark_eV": -5.0, "upper_mark_eV": -0.6}}, "states_at_the_fermi_level_per_eV_per_atom": 0.27, "mean_states_per_eV_per_atom_in_ranges_from_the_fermi_level": {"−1.5 to 0 eV": 0.51, "−0.3 to 0 eV": 0.35, "0 to 0.3 eV": 0.25, "0 to 1.5 eV": 0.24}, "shares_at_the_fermi_level_percent": {"Bi 6p": 58, "In 5s": 16, "In 5p": 14, "Bi 6s": 1, "the rest": 11}, "states_at_the_fermi_level_per_eV_per_atom_of_its_element": {"In 5s": 0.22, "In 5p": 0.19, "Bi 6s": 0.01, "Bi 6p": 0.4}}, "ground_state": {"method": "r²SCAN+rVV10", "program": "our DFT code", "energy_above_hull_meV_per_atom": 55, "magnetic_order": "none"}, "notes_on_the_results": {"notes": ["Part of In 5p lies far down, among the s bands, which pull its lower mark down to −10.9 eV, and can pull its centre too, which comes out at −3.50 eV, so neither is given as a value.", "Within 1.5 eV of the Fermi level the density of states, per eV and atom and averaged over about 0.1 eV, is highest (0.63) at −1.30 eV. Within 1.5 eV of the Fermi level it is lowest (0.16) at +0.75 eV.", "The remaining notes are on the crystal's structure and ground state.", "Spin–orbit coupling takes the ground state's density of states at the Fermi level from 0.27 to 0.38 per eV per atom."]}, "run_times": {"this_property": ["Our DFT code, r²SCAN+rVV10 single point with density of states (10 atoms, 200 k-points, 1,215-point k-mesh for the density of states): 57 s on 16 vCPUs (AMD EPYC)."]}}